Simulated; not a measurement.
{"formula": "LiFeAsO4", "space_group": "Pnma", "property": "orbital make-up of the electronic states", "method": {"name": "r²SCAN+U (U = 2.5 eV on Fe), with Löwdin's projections of the states", "program": "our DFT code", "known_error": "In our tests on eleven compounds of Cr to Ni, VASP's U, which acts on other orbitals than our DFT code's, gave the d states 1 to 9 points more of the valence edge, in one made the lowest empty state another band's, and moved the d states' centre up by up to 0.4 eV and the anion's p down by up to 0.6 in the five where those were compared, while another choice of orbitals often changes a share by 10 to 60% of itself."}, "notes": ["Our DFT code projects the states on free atoms' orbitals, made orthogonal by Löwdin's method, and our own script averages over energy, so counts and shares are approximate.", "A shell's centre is the mean energy of the middle 80% of its filled states, over all its element's atoms, and its marks are the means around their 10% and 90% points. Its count includes its share of the bonds, so a formally empty shell has one too.", "What a shell has below the lowest energy that is counted, as in the 2s bands of N, O and F, is left out, so its count can be short.", "Energies are from the valence-band top, and states are counted down to −12 eV, or −17 for As 4s. A shell may have gaps between its marks, so its centre is a mean and needn't be a level. Weight in a distant band can pull a mark far out, and the centre too.", "The U lowers the filled states of the shell that it acts on and raises the empty ones, so these figures depend on its size.", "The shares of the highest filled and the lowest empty state are means over any states that are degenerate with them. Those within 0.3 eV can differ, since a flatter band nearby can outweigh that state.", "The remaining notes are on the crystal's structure and ground state.", "In our tests on oxides, the gap in r²SCAN with a U missed measured ones by 0.5 eV on average, and was about as often too wide as too narrow.", "r²SCAN+U can choose the wrong magnetic order, or give one to a crystal that really has none."], "caution": "Some of these results are doubtful; see the notes after them.", "structure": {"cell": {"a": 10.591, "b": 6.082, "c": 4.872}, "sites": [["Li", "4a", 0, 0, 0], ["Fe", "4c", 0.2223, 0.25, 0.4836], ["As", "4c", 0.4069, 0.25, 0.9327], ["O", "4c", 0.0521, 0.25, 0.7124], ["O", "4c", 0.407, 0.25, 0.2767], ["O", "8d", 0.1692, 0.5335, 0.2823]], "relaxed_in": "r²SCAN+U (U = 2.5 eV on Fe)", "starting_structure": "a calculated one from the Materials Project"}, "values": {"filled_shells": {"Fe 3d": {"electrons_per_atom": 6.2, "centre_eV": -3.26, "lower_mark_eV": -6.0, "upper_mark_eV": -0.3}, "As 4s": {"electrons_per_atom": 0.5, "centre_eV": -10.14, "lower_mark_eV": -10.3, "upper_mark_eV": -9.0}, "As 4p": {"electrons_per_atom": 1.2, "centre_eV": -6.6, "lower_mark_eV": -7.4, "upper_mark_eV": -4.4}, "O 2p": {"electrons_per_atom": 5.1, "centre_eV": -4.37, "lower_mark_eV": -7.5, "upper_mark_eV": -2.3}}, "shares_within_0.3_eV_of_the_valence_band_top_percent": {"Fe 3d": 91, "O 2p": 7, "the rest": 1}, "shares_within_0.3_eV_of_the_conduction_band_bottom_percent": {"O 2p": 18, "As 4s": 14, "Fe 3d": 3, "As 4p": 1, "the rest": 64}, "shares_of_the_highest_filled_state_percent": {"Fe 3d": 91, "O 2p": 7, "the rest": 1}, "shares_of_the_lowest_empty_state_percent": {"O 2p": 16, "As 4s": 13, "Fe 3d": 2, "As 4p": 1, "the rest": 68}}, "ground_state": {"method": "r²SCAN+U", "program": "our DFT code", "energy_above_hull_meV_per_atom": 7, "magnetic_order": "antiferromagnetic"}, "notes_on_the_results": {"notes": ["The rest of the states lies in shells that aren't named, such as most elements' outer s, or in no orbital, as between the atoms. At the conduction-band bottom it is so large that the named shells are a poor description. Most metals' empty p shells aren't projected on, so their neighbours' counts and shares take in part of that weight.", "The remaining notes are on the crystal's structure and ground state.", "The electrons with a U may settle in several states, and this is the lowest that a search found in this cell."]}, "run_times": {"this_property": ["Our DFT code, r²SCAN+U single point with density of states (28 atoms, 60 k-points, 648-point k-mesh for the density of states, spin-polarised): 2.8 min on 16 vCPUs (AMD EPYC)."]}}